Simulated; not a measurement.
{"material": "Fm-3m Ni(111) on C2/m CuAl(001)", "family": "joints between two conductors", "design": {"substrate": "CuAl", "film": "Ni", "fit": 1}, "method": "One abrupt interface between two stoichiometric slabs in vacuum, at 0 K, with the film strained to the substrate. Indices are on the axes of each space group's standard setting. Each crystal was relaxed beforehand in r²SCAN+rVV10 in VASP. The learned potential PET-MAD ranked its faces and endings, and with D3 chose the arrangement, and but for magnetic metals and some other magnets set the film's thinning and inner displacements and each slab's far face, which DFT holds as they are. r²SCAN+rVV10 in our DFT code (PAW, 480 eV, dipole correction) relaxed up to 6 Å on each side of the interface, and the same atoms of each slab alone, for up to three pairs of endings. The values are those of the pair with the highest work of separation less the cost of its two cuts, which is the potential's less what the bare slabs gain in DFT.", "check_against_measurements": {"summary": "The works were compared with published values for 30 pairs. The 6 pairs of solid elements, whose values rest on estimated surface energies, were 0.27 J/m² off (root mean square), but the 24 of a metal on a carbide, nitride or boride, mostly measured as liquid drops and then raised by 28% (the median by which the solid metals' calculated surface energies exceed their liquids' measured surface tensions), were 1.3 J/m² too high on average, and their differences hardly beat predicting none (1.15 against 1.26 J/m²). The work functions of 41 faces, nearly all of elements, were 0.31 eV off, and 0.11 eV too low on average. Works between other compounds, and the distance, are unchecked. About a fifth of the library was added after this comparison: most of its magnets, ordered alloys and semimetals, every crystal of over 24 atoms, and those with Pr, Nd or a noble gas.", "properties": {"work of separation": {"bar": "missed, with an error in a change of 1.18 J/m², against a bar of 0.45 and 1.44 for predicting no change", "least_change_taken_as_resolved": "1.45 J/m²"}, "contact potential": {"bar": "missed, with an error in a change of 0.41 eV, against a bar of 0.30 and 0.82 for predicting no change", "least_change_taken_as_resolved": "0.45 eV"}}}, "warnings": ["Nothing tests how far the two crystals would react in time, or whether this interface could be grown. Other faces, endings or oxygen contents can give very different values."], "substrate": {"formula": "CuAl", "space_group": "C2/m", "lattice_lengths_A": [11.932, 4.062, 6.834], "face": "(001)", "cells_in_the_ending": 1, "outer_planes_before_relaxing": "CuAl₂, Cu₂ at 1.3 Å, Al₂ at 2.7 Å", "on_the_relaxed_bare_face": "each element's outermost atom lies at a depth of 0.0 Å for Cu and 0.0 Å for Al", "bare_work_function_eV": 4.04}, "film": {"formula": "Ni", "space_group": "Fm-3m", "lattice_lengths_A": [3.469, 3.469, 3.469], "face": "(111)", "cells_in_the_ending": 1, "outer_planes_before_relaxing": "Ni, Ni at 2.0 Å", "note": "The lattice lengths are the unstrained crystal's, and the bare levels the strained film's.", "bare_work_function_eV": 5.14}, "fit": "5 cells of Ni(111) on 1 of CuAl(001), with [1-21] along [010], in 24.2 Å² and 60 atoms; the film is strained by −2.7% and −4.4% in the plane and +3.9% along its normal", "values": {"work_of_separation_J_per_m2": 3.62, "shortest_distance_across_A": 2.33, "contact_potential_eV": 1.1}, "standard_errors": {}, "definitions": {"work_of_separation_J_per_m2": "The energy to part the interface into two relaxed slabs, with the film still strained.", "shortest_distance_across_A": "The shortest distance between an atom of the substrate and one of the film.", "contact_potential_eV": "The film's work function less the substrate's, on the bare faces that join."}, "search": ["the learned potential PET-MAD, with D3's dispersion, relaxed 30 placings of 3 pairs of endings, and has a work of separation of 4.39 J/m² for this one", "CuAl ends, before relaxing and in one cell of its face, in CuAl₂, Cu₂ at 1.3 Å, Al₂ at 2.7 Å", "in the search, ferromagnetic Ni kept its bulk's structure throughout"], "other_endings": ["in the same DFT with CuAl ending in Cu₂, Al₂ at 1.4 Å, Al at 1.7 Å, Cu₂ at 3.0 Å, which ranks 0.44 J/m² behind: contact potential +0.65 eV and work of separation 3.18 J/m², with a bare work function of 4.49 eV for CuAl and Ni–Cu nearest across (its joined cell's furthest atom, of Ni, moved 0.72 Å)", "in the same DFT with CuAl ending in Cu₂, CuAl₂ at 1.3 Å, Cu₂ at 2.7 Å, which ranks 0.52 J/m² behind: contact potential +0.35 eV and work of separation 3.22 J/m², with a bare work function of 4.79 eV for CuAl and Ni–Cu nearest across (its joined cell's furthest atom, of Al, moved 0.91 Å)"], "bonding": "shortest distance across 2.33 Å (Ni–Al, the film's atom first); contacts within 1.17 times their covalent radii and 0.7 Å of both atoms' shortest: Ni–Al 24.8 per nm² at 2.33–2.57 Å, Ni–Cu 12.4 per nm² at 2.44–2.50 Å", "structure": {"cell_A": [[4.062, 0.0, 0.0], [2.031, 5.966, 0.0], [0.0, 0.0, 40.96]], "symbols": "Cu Cu Al Al Al Cu Cu Al Cu Al Cu Cu Al Al Al Cu Cu Al Cu Al Cu Cu Al Al Al Cu Cu Al Cu Al Ni Ni Ni Ni Ni Ni Ni Ni Ni Ni Ni Ni Ni Ni Ni Ni Ni Ni Ni Ni Ni Ni Ni Ni Ni Ni Ni Ni Ni Ni", "substrate_atoms": 30, "positions_from_the_learned_potential_A": [[4.06, 2.42, 6.67], [2.03, 4.03, 6.71], [4.06, 0.18, 7.79], [2.03, 2.01, 7.86], [4.06, 4.26, 8.2], [2.03, 0.35, 9.53], [4.06, 1.96, 9.53], [2.03, 5.56, 10.75], [4.06, 4.13, 10.79], [2.03, 2.7, 10.8], [2.03, 0.35, 12.06], [4.06, 1.99, 12.13], [4.06, 4.07, 13.37], [4.06, 0.11, 13.59], [2.03, 2.12, 13.8], [2.03, 4.2, 15.05], [4.06, 5.84, 15.11], [4.06, 3.51, 16.37], [2.03, 2.06, 16.39], [4.06, 0.62, 16.42], [2.03, 4.25, 17.68], [4.06, 5.87, 17.72], [2.03, 1.99, 18.94], [4.07, 3.99, 19.16], [4.06, 0.05, 19.4], [4.07, 2.14, 20.64], [2.03, 3.74, 20.65], [2.04, 1.44, 21.91], [6.08, 5.92, 21.85], [4.07, 4.45, 21.94], [4.0, 2.35, 34.29], [0.62, 1.15, 32.21], [3.33, 1.15, 30.13], [4.0, 2.35, 28.05], [0.62, 1.15, 25.97], [3.33, 1.15, 23.89], [1.97, 3.54, 34.29], [2.65, 2.35, 32.21], [1.3, 2.35, 30.13], [1.97, 3.54, 28.05], [2.65, 2.35, 25.97], [1.3, 2.35, 23.89], [6.04, 5.92, 34.29], [2.65, 4.73, 32.21], [5.36, 4.73, 30.13], [6.04, 5.92, 28.05], [2.65, 4.73, 25.97], [5.36, 4.73, 23.89], [4.0, 4.73, 34.29], [4.68, 3.54, 32.21], [3.33, 3.54, 30.13], [4.0, 4.73, 28.05], [4.68, 3.54, 25.97], [3.33, 3.54, 23.89], [1.97, 1.15, 34.29], [4.68, 5.92, 32.21], [3.33, 5.92, 30.13], [1.97, 1.15, 28.05], [4.68, 5.92, 25.97], [3.33, 5.92, 23.89]], "relaxed_positions_A": [[4.06, 2.42, 6.67], [2.03, 4.03, 6.71], [4.06, 0.18, 7.79], [2.03, 2.01, 7.86], [4.06, 4.26, 8.2], [2.03, 0.35, 9.53], [4.06, 1.96, 9.53], [2.03, 5.56, 10.75], [4.06, 4.13, 10.79], [2.03, 2.7, 10.8], [2.03, 0.35, 12.06], [4.06, 1.99, 12.13], [4.06, 4.07, 13.37], [4.06, 0.11, 13.59], [2.03, 2.12, 13.8], [2.03, 4.2, 15.05], [4.06, 5.84, 15.11], [4.06, 3.51, 16.37], [2.03, 2.06, 16.39], [4.06, 0.62, 16.42], [2.03, 4.24, 17.67], [4.06, 5.87, 17.72], [2.02, 1.98, 18.95], [4.06, 4.0, 19.18], [4.06, 0.05, 19.39], [4.05, 2.13, 20.63], [2.02, 3.74, 20.65], [2.01, 1.47, 21.94], [6.06, 5.92, 21.86], [4.05, 4.41, 21.97], [4.03, 2.35, 34.24], [0.65, 1.16, 32.16], [3.36, 1.16, 30.08], [4.01, 2.35, 28.04], [0.62, 1.15, 25.99], [3.34, 1.16, 23.93], [2.0, 3.54, 34.24], [2.68, 2.35, 32.16], [1.32, 2.35, 30.08], [1.98, 3.54, 28.04], [2.65, 2.34, 26.01], [1.27, 2.37, 23.98], [6.06, 5.93, 34.24], [2.68, 4.74, 32.16], [5.39, 4.74, 30.08], [6.04, 5.93, 28.03], [2.66, 4.74, 26.0], [5.38, 4.72, 23.95], [4.03, 4.74, 34.24], [4.71, 3.54, 32.16], [3.36, 3.54, 30.08], [4.01, 4.74, 28.04], [4.68, 3.55, 26.01], [3.3, 3.52, 24.0], [2.0, 1.16, 34.24], [4.71, 5.93, 32.16], [3.36, 5.93, 30.08], [1.98, 1.15, 28.04], [4.69, 5.93, 25.98], [3.35, 5.93, 23.89]], "largest_force_eV_per_A": 0.047}, "run_times": ["structure search with the learned potential PET-MAD and D3 (60 atoms): 178 s on 16 vCPUs (AMD EPYC).", "r²SCAN+rVV10 relaxation of a slab in our DFT code, 8 runs (30 to 60 atoms): 38 to 1,294 s each on 16 vCPUs (AMD EPYC).", "r²SCAN+rVV10 single point of a slab in our DFT code, 7 runs (30 to 60 atoms): 27 to 668 s each on 16 vCPUs (AMD EPYC, Intel Xeon)."]}